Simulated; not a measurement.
{"formula": "RbCoTeO6", "space_group": "P312", "property": "relaxed structure and formation energy", "method": {"name": "r²SCAN+U (U = 2.3 eV on Co)", "program": "dft", "known_error": "On oxides and halides with a U in our tests, it missed measured formation enthalpies by 0.03 eV per atom and volumes by 1% on average. Its competing phases and elements may have used any of our builds. Put on one zero, their energies agreed within 0.13 meV per atom in nine of ten, but about one magnetic run in fifty ended in another state."}, "notes": ["A learned potential took the relaxation's first steps, and DFT finished it. No distortion of lower symmetry was looked for, except any that an order of spins or orbitals brings, so the crystal may be unstable against one.", "The values with spin–orbit coupling rest on a further run, with no atom moved and the spins started along c. All the others leave it out.", "The hull is built from a list of measured and predicted phases of these elements, in the same method. Most of those were relaxed by a learned potential and then loosely by DFT, which in a few left the potential's cell as it was.", "The energies of the metals with a U, and of O₂, F₂ and Cl₂, each have a shift that is fitted to measured formation enthalpies.", "The formation energy is relative to bcc Rb, Co's fitted energy, trigonal Te and O₂'s fitted energy.", "Our list of phases has no other structure of this formula, so none was compared.", "In our tests on oxides, the gap in r²SCAN with a U missed measured ones by 0.5 eV on average, and was about as often too wide as too narrow.", "r²SCAN+U can choose the wrong magnetic order, or give one to a crystal that really has none."], "caution": "Some of these results are doubtful; see the notes after them.", "structure": {"cell": {"a": 5.035, "c": 6.378}, "sites": [["Rb", "1a", 0, 0, 0], ["Co", "1d", "1/3", "2/3", 0.5], ["Te", "1f", "2/3", "1/3", 0.5], ["O", "6l", 0.0113, 0.3947, 0.3312]], "relaxed_in": "r²SCAN+U (U = 2.3 eV on Co)", "before_relaxation": {"source": "a calculated one from the Alexandria database", "space_group": "P312", "cell": {"a": 5.107, "c": 6.436}, "sites": [["Rb", "1a", 0, 0, 0], ["Co", "1d", "1/3", "2/3", 0.5], ["Te", "1f", "2/3", "1/3", 0.5], ["O", "6l", 0.0123, 0.3988, 0.3297]]}}, "values": {"formation_energy_eV_per_atom": -1.124, "energy_above_hull_meV_per_atom": 104, "band_gap_eV": 1.01, "gap_is_direct": true, "least_direct_gap_eV": 1.01, "density_g_per_cm3": 4.36, "volume_Å3_per_atom": 15.56, "magnetic_order": "ferromagnetic", "kind_of_order_is_decided_in_this_method": false, "net_moment_μB_per_formula_unit": 2.0, "formation_energy_with_spin_orbit_eV_per_atom": -1.117, "band_gap_with_spin_orbit_eV": 0.93, "dimensions_of_bonding": 3, "is_polar": false, "nearest_neighbours_Å": {"Co–O": 1.86, "Te–O": 1.93, "Rb–O": 2.88}, "neighbours": {"Rb": "6 O at 2.88 Å [6 more O at 3.73 Å]", "Co": "6 O at 1.86 Å [CoO₆ octahedron, angles 82 to 101°]", "Te": "6 O at 1.93 Å [TeO₆ octahedron, angles 78 to 100°]", "O": "1 Co at 1.86 Å, 1 Te at 1.93 Å (Co–O–Te 100°) and 1 Rb at 2.88 Å"}, "lowest_mixture_of_other_formulas": [{"formula": "Rb2CoTe3O12", "space_group": "R-3m", "share_of_atoms": 0.615, "formation_energy_eV_per_atom": -1.327, "structure_is_by_analogy": true}, {"formula": "RbCo3O6", "space_group": "C2", "share_of_atoms": 0.256, "formation_energy_eV_per_atom": -1.233, "structure_is_by_analogy": true}, {"formula": "O2", "share_of_atoms": 0.068}, {"formula": "Rb2TeO4", "space_group": "P4_122", "share_of_atoms": 0.06, "formation_energy_eV_per_atom": -1.602, "structure_is_by_analogy": true}], "energy_above_that_mixture_meV_per_atom": 104}, "notes_on_the_results": {"notes": ["Another state ties with parallel spins, which are shown by convention.", "Through its 6 O, Co shares edges with 3 Te. Through its 6 O, Te shares edges with 3 Co. That count leaves out Rb.", "The magnetic order is undecided, since the lowest states are too close to rank with confidence.", "The gap depends on the order: in r²SCAN+U and on the same k-points, another state, with opposed spins and no net moment, has a gap that is 0.06 eV wider.", "Occupations of the d shells' natural orbitals, out of 1 for each spin, with U = 2.3 eV on Co: Co, majority 1.00 × 2, 0.99, 0.66 × 2 and minority 0.99, 0.51 × 2, 0.33 × 2.", "The electrons with a U may settle in several states, and this is the lowest that a search found in this cell.", "The band gap is direct, at a point near k = (0.66, −0.33, 0.32). Both edges of the gap belong to the minority spin. Here k is in the reciprocal axes of the conventional cell."]}, "run_times": {"relaxation_and_ground_state": ["The learned potential PET-OMat, first guess at the structure, which DFT may not use (9 atoms): 8 s on 4 vCPUs (AMD EPYC).", "r²SCAN+U single point, 18 runs: from 10 s (9 atoms, 81 k-points, light settings) to 47 s (9 atoms, 294 k-points, spin-polarised) on 4 vCPUs (Intel Xeon), summing to 7.9 min.", "r²SCAN+U single point, 5 runs (spin-polarised): from 14 s (36 atoms, 25 k-points, light settings) to 26 s (36 atoms, 36 k-points, light settings) on 16 vCPUs (Intel Xeon), summing to 95 s.", "r²SCAN+U search for the lowest filling of the orbitals, 3 runs (9 atoms, 3×3×3 k-mesh, spin-polarised, light settings): 20 s to 5.2 min each on 4 vCPUs (Intel Xeon), summing to 6.1 min.", "r²SCAN+U relaxation (9 atoms, 150 k-points, spin-polarised, 6 steps): 20 s on 16 vCPUs (Intel Xeon).", "r²SCAN+U single point with band energies (9 atoms, 294 k-points, bands at 68 k-points, spin-polarised): 17 s on 16 vCPUs (Intel Xeon).", "r²SCAN+U single point with band energies, 3 runs (9 atoms, spin-polarised): from 17 s (48 k-points, bands at 16 k-points) to 49 s (294 k-points, bands at 42 k-points) on 4 vCPUs (Intel Xeon), summing to 1.9 min.", "r²SCAN+U+SOC single point with band energies (9 atoms, 48 k-points, bands at 16 k-points): 33 s on 4 vCPUs (Intel Xeon).", "Together these used 1.7 vCPU-hours."]}}